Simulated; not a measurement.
{"formula": "Mn2SiS4", "space_group": "Pnma", "property": "lattice thermal conductivity", "of": {"temperature_K": 300}, "method": {"name": "the phonons' Boltzmann equation with three-phonon, four-phonon and isotope scattering but none by spins, and wave-like tunnelling between branches, on forces from r²SCAN", "program": "The DFT code, phono3py 4.13 and FourPhonon 1.3, with our own scripts for the force constants", "known_error": "In our test of r²SCAN near 300 K on 44 crystals that are bonded in three dimensions, it lay typically 13% above single crystals' measured values and 50% above polycrystals', and one in ten was off by a factor of 2. None of those was a metal or a magnet, or held hydrogen."}, "notes": ["The conductivity is a mean over directions, for the perfect lattice as it is at 0 K, whether or not that survives to this temperature.", "The force constants were fitted to the forces in 50 randomly displaced supercells, with Born charges found by perturbation theory with PBEsol+U, on the crystal as relaxed in that, with a U of 3.9 eV on Mn.", "The forces are those of the antiferromagnetic state that was calculated, at 0 K. Heat that the spins carry is left out, and so is their scattering of phonons. That scattering would lower the lattice's part, above all where the spins are disordered. In our test at 300 K, MnF₂, MnO and MnTe, and NiO and Fe₂O₃ with a U, came out at 0.7 to 1.4 times their measured conductivities, but Cr₂O₃ at 3.4 times.", "The strongest bonds set the cubic forces' share, which says little of a loosely held atom.", "The carriers' medians are weighted by the heat that each mode carries, and that of the free path needn't be the product of the other two. These medians follow whichever modes still carry the heat, so more scattering can raise them.", "Branches are counted from the lowest at each wavevector.", "The phonons' mesh has 189 wavevectors, and a listed mode's share of the heat is that of all its equivalent wavevectors together. The modes nearest Γ also stand for the longer waves that the mesh misses, so their shares, and those of the lowest frequencies, depend on the mesh.", "Tunnelling between branches is in the conductivity, and is left out of the shares of the heat and of the medians.", "The grains' walls are taken to scatter every phonon. The values by axis within one grain have the bulk crystal's tunnelling.", "An element's sites are numbered in the order in which the structure lists them.", "The heat capacity and the diffusivity too are the vibrations' alone.", "Wavevectors q are in the reciprocal axes of the conventional cell.", "The remaining notes are on the crystal's structure and ground state.", "r²SCAN can choose the wrong magnetic order, or give one to a crystal that really has none."], "caution": "The crystal's structure or ground state is in some doubt; see the notes after the results.", "values": {"conductivity_W_per_m_K": 2.5, "conductivity_by_axis_W_per_m_K": {"a": 1.7, "b": 2.4, "c": 3.4}, "isotopically_pure_conductivity_W_per_m_K": 2.5, "conductivity_in_100_nm_grains_W_per_m_K": 1.7, "conductivity_by_axis_within_one_100_nm_grain_W_per_m_K": {"a": 1.2, "b": 1.7, "c": 2.1}, "frequency_below_which_heat_is_carried_in_100_nm_grains_cm-1": {"50%": 57, "90%": 146}, "percent_of_heat_by_the_lowest_three_branches_in_100_nm_grains": 60, "lattice_thermal_diffusivity_mm2_per_s": 1.3, "isochoric_heat_capacity_MJ_per_m3_K": 1.85, "heat_carriers": {"median_free_path_nm": 35, "median_speed_km_per_s": 2.9, "median_lifetime_ps": 10, "percent_of_heat_capacity_that_carries_half_the_heat": 0.41}, "frequency_below_which_heat_is_carried_cm-1": {"50%": 42, "90%": 117}, "percent_of_heat_by_frequency_cm-1": {"0 to 40": 35, "40 to 60": 36, "60 to 80": 11, "80 to 100": 6, "100 to 120": 3, "120 to 140": 2, "140 to 160": 1, "160 to 180": 1, "over 180": 5}, "percent_of_heat_by_branch": {"1": 19, "2": 29, "3": 25, "4": 3, "5": 6, "6": 1, "7 to 84": 18}, "modes_that_carry_the_most_heat": [{"branch": 3, "at": "q = (0, 0, 1/9)", "equivalent_wavevectors": 2, "frequency_cm-1": 42, "speed_km_per_s": 6.5, "lifetime_ps": 49, "percent_of_heat": 11.4}, {"branch": 2, "at": "q = (0, 1/7, 1/9)", "equivalent_wavevectors": 4, "frequency_cm-1": 31, "speed_km_per_s": 3.3, "lifetime_ps": 52, "percent_of_heat": 5.7}, {"branch": 3, "at": "q = (0, 1/7, 0)", "equivalent_wavevectors": 2, "frequency_cm-1": 35, "speed_km_per_s": 5.3, "lifetime_ps": 34, "percent_of_heat": 5.3}, {"branch": 2, "at": "q = (1/3, 0, 1/9)", "equivalent_wavevectors": 4, "frequency_cm-1": 36, "speed_km_per_s": 3.2, "lifetime_ps": 39, "percent_of_heat": 5.0}, {"branch": 2, "at": "q = (1/3, 1/7, 1/9)", "equivalent_wavevectors": 8, "frequency_cm-1": 41, "speed_km_per_s": 3.1, "lifetime_ps": 17, "percent_of_heat": 3.5}, {"branch": 3, "at": "q = (0, 1/7, 1/9)", "equivalent_wavevectors": 4, "frequency_cm-1": 52, "speed_km_per_s": 5.7, "lifetime_ps": 9.4, "percent_of_heat": 3.1}, {"branch": 1, "at": "q = (1/3, 1/7, 1/9)", "equivalent_wavevectors": 8, "frequency_cm-1": 36, "speed_km_per_s": 2.7, "lifetime_ps": 13, "percent_of_heat": 2.1}, {"branch": 5, "at": "q = (1/3, 1/7, 1/9)", "equivalent_wavevectors": 8, "frequency_cm-1": 67, "speed_km_per_s": 4.4, "lifetime_ps": 4.8, "percent_of_heat": 2.0}], "heat_capacity_weighted_anharmonic_linewidth_percent_of_frequency": 2.8, "cubic_forces_at_classical_thermal_displacements_percent_of_harmonic": 18, "four_phonon_percent_of_heat_carrying_phonons_scattering": 7, "tunnelling_percent_of_conductivity": 12}, "structure": {"cell": {"a": 12.618, "b": 7.379, "c": 5.921}, "sites": [["Mn", "4a", 0, 0, 0], ["Mn", "4c", 0.2293, 0.25, 0.4904], ["Si", "4c", 0.4102, 0.25, 0.9074], ["S", "4c", 0.0663, 0.25, 0.7373], ["S", "4c", 0.4075, 0.25, 0.2629], ["S", "8d", 0.1669, 0.5225, 0.2538]], "relaxed_in": "r²SCAN", "starting_structure": "a measured one from the Crystallography Open Database"}, "ground_state": {"method": "r²SCAN", "program": "dft", "energy_above_hull_meV_per_atom": 0, "magnetic_order": "antiferromagnetic"}, "notes_on_the_results": {"notes": ["The conductivity would be 7% higher without four-phonon scattering, and 1% higher in the relaxation-time approximation.", "Our own correction for the longest sound waves, which phono3py's mesh samples poorly, gives 17% of the conductivity.", "Tunnelling isn't calculated again for the mean values without four-phonon scattering, with one isotope of each element and in grains, but is held at 0.29 W/(m K).", "By the fitted force constants, the lowest optical mode at Γ is 58 cm⁻¹, moving the atoms mostly along b, with 56% of its kinetic energy on Mn (51% on Mn1) and 38% on S (19% on S1 and 10% on S2); and the lowest mode of the waves that double the cell, at q = (1/2, 0, 0), is 37 cm⁻¹, moving the atoms mostly along c, with 45% of its kinetic energy on Mn (23% on Mn1 and 22% on Mn2) and 45% on S (22% on S3 and 12% on S1). Under 40 cm⁻¹ the fit can be off by tens of cm⁻¹, and can hide a weak instability.", "A separate calculation of its harmonic spectrum, by frozen waves, found no imaginary mode at its own wavevectors.", "The remaining notes are on the crystal's structure and ground state.", "Without a U, the gap in r²SCAN of a compound with moments on an open d shell can be several times too narrow."]}, "run_times": {"this_property": ["Drawing of randomly displaced supercells: 2 s on 4 vCPUs (AMD EPYC).", "r²SCAN single point, 22 runs (spin-polarised): from 30 s (84 atoms, 2×2×2 k-mesh) to 4.1 min (112 atoms, 6 k-points) on 16 vCPUs, summing to 28 min.", "r²SCAN single point, 23 runs (spin-polarised): from 65 s (140 atoms, 2 k-points) to 3.8 min (84 atoms, 2×2×2 k-mesh) on 4 vCPUs, summing to 51 min.", "r²SCAN single point, 9 runs (spin-polarised): from 4 s (140 atoms, 4 k-points) to 5 s (140 atoms, 8 k-points) on one H100 GPU, summing to 39 s.", "PBEsol+U single point (28 atoms, 16 k-points, spin-polarised): 15 s on 4 vCPUs (Intel Xeon 6975P-C).", "PBEsol+U single point (28 atoms, 105 k-points, spin-polarised): 20 s on 16 vCPUs (AMD EPYC).", "PBEsol+U relaxation (28 atoms, 16 k-points, spin-polarised, 5 steps): 51 s on 4 vCPUs (Intel Xeon).", "PBEsol+U single point with band energies (28 atoms, 105 k-points, bands at 80 k-points, spin-polarised): 43 s on 16 vCPUs (AMD EPYC).", "PBEsol+U single point with band energies (28 atoms, 105 k-points, bands at 13 k-points, spin-polarised): 94 s on 4 vCPUs (AMD EPYC 9R45).", "PBEsol+U DFPT permittivity and Born charges with their ground state (28 atoms, 36 k-points, 192-point k-mesh for the field's response in a reduced basis, spin-polarised): 4.2 min on 32 vCPUs (AMD EPYC).", "phono3py and FourPhonon, phonon Boltzmann transport with three-phonon scattering and randomly sampled four-phonon processes, after a fit of force constants to given forces (28 atoms, 189 three-phonon q-points): 5.4 min on 16 vCPUs (Intel Xeon).", "Together these used 15 vCPU-hours and 39 s of an H100."]}}